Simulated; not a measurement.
{"formula": "CsFe2S3", "space_group": "Cmcm", "property": "dielectric response", "method": {"name": "r²SCAN+rVV10 finite displacements for the vibrations and the Born charges, by forces and Berry phases, and HSE06 perturbation theory for the electronic permittivity, at 0 K, in its magnetic order and averaged over that order's domains", "program": "dft", "known_error": "In our tests of this method on magnetic insulators in which HSE06 gave a value, most of them with a U, the electronic permittivity was typically 5% from the measured one (12 crystals, whose mean errors reached 10%), and the static one typically 7% (15, many measured at room temperature, whose mean errors reached 21%)."}, "notes": ["Perturbation theory here doesn't take r²SCAN with spin, so the electronic permittivity is HSE06's, on the same structure.", "The indices and the reflectance, at normal incidence, hold well below the gap and above the vibrations, and the polarisability is by Clausius and Mossotti's relation. A single permittivity is a mean over directions, and the single index and the reflectance follow from the mean electronic permittivity. The principal indices are listed lowest first, and the birefringence is their spread.", "Tensors have x along a and y in the plane of a and b, and a Born tensor is that of the atom at its site's listed position, with a row for each direction of the field. An element's sites are numbered in the structure's order.", "The listed frequencies are harmonic, at Γ and transverse, with each degenerate set given once. Stability away from Γ wasn't calculated.", "The remaining notes are on the crystal's structure and ground state.", "Without a U, the gap in r²SCAN+rVV10 of a compound with moments on an open d shell can be several times too narrow.", "r²SCAN+rVV10 can choose the wrong magnetic order, or give one to a crystal that really has none."], "caution": "Some of these results are doubtful; see the notes after them.", "structure": {"cell": {"a": 9.443, "b": 11.457, "c": 5.501}, "sites": [["Cs", "4c", 0, 0.1656, 0.25], ["Fe", "8e", 0.3594, 0, 0], ["S", "4c", 0, 0.614, 0.25], ["S", "8g", 0.2325, 0.8918, 0.25]], "relaxed_in": "r²SCAN+rVV10", "starting_structure": "a measured one from the Crystallography Open Database"}, "values": {"static_permittivity": 7.56, "electronic_permittivity": 5.27, "ionic_permittivity": 2.29, "refractive_index": 2.3, "principal_refractive_indices": [1.949, 2.327, 2.569], "birefringence": 0.619, "reflectance_below_the_gap": 0.155, "electronic_polarisability_Å3_per_formula_unit": 20.9, "static_permittivity_tensor": [[7.65, 0, 0], [0, 5.78, 0], [0, 0, 9.25]], "electronic_permittivity_tensor": [[5.42, 0, 0], [0, 3.8, 0], [0, 0, 6.6]], "born_charges_e": [{"site": "Cs", "mean": 1.46, "tensor": [[1.64, 0, 0], [0, 1.44, 0], [0, 0, 1.29]]}, {"site": "Fe", "mean": 1.2, "tensor": [[0.72, 0, 0], [0, 0.68, -0.45], [0, -0.87, 2.21]]}, {"site": "S1", "mean": -0.84, "tensor": [[-0.17, 0, 0], [0, -0.6, 0], [0, 0, -1.74]]}, {"site": "S2", "mean": -1.52, "tensor": [[-1.46, -0.94, 0], [-0.58, -1.1, 0], [0, 0, -1.98]]}], "infrared_active_frequencies_cm-1": [69, 71, 75, 114, 114, 147, 213, 290, 304, 329, 345, 371, 404], "permittivity_that_each_adds": [0.53, 0.33, 0.57, 0.04, 0.0, 0.02, 0.0, 0.0, 0.04, 0.52, 0.01, 0.15, 0.07], "other_optical_frequencies_cm-1": [39, 56, 59, 77, 102, 135, 142, 153, 158, 159, 203, 212, 294, 307, 309, 321, 325, 335, 394, 410], "highest_polar_longitudinal_frequency_cm-1": 415}, "ground_state": {"method": "r²SCAN+rVV10", "program": "dft", "energy_above_hull_meV_per_atom": 0, "magnetic_order": "antiferromagnetic"}, "notes_on_the_results": {"notes": ["Of the 2.29 that the ions add to the mean permittivity, 0.57 comes from the vibration at 75 cm⁻¹ (kinetic energy 59% Cs, 25% Fe and 16% S), 0.53 from that at 69 cm⁻¹ (59% Cs, 25% Fe and 16% S) and 0.52 from that at 329 cm⁻¹ (54% S and 46% Fe). The polar vibrations' mean frequency, weighted by what each adds and taken over inverse squares, is 89 cm⁻¹.", "The lowest optical vibration's kinetic energy is 46% Cs, 34% S and 20% Fe, and the highest one's 57% S and 43% Fe.", "Where the gap without exact exchange is narrow or closed, as it is here, HSE06's electronic permittivity can be far off.", "Whether it has a gap depends on its magnetic state, since it is a metal in at least one other that was tried.", "The structure's symmetry forbids piezoelectricity.", "For comparison, the crystal was relaxed again and calculated wholly in PBEsol, with a U of 3.5 eV on Fe, without dispersion forces. Its volume there is 2.1% larger. Its gap on the k-mesh is then 1.28 eV. That gives a mean electronic permittivity of 6.30 and a static one of 9.81, with the lowest vibration at 33 cm⁻¹. That relaxation, and any run in PBEsol with phonons or Berry phases, count in this record's times, but not in its values."]}, "run_times": {"this_property": ["r²SCAN+rVV10 finite-difference Γ-point phonons with their ground state (24 atoms, 48 k-points, spin-polarised): 8.0 min on 16 vCPUs (AMD EPYC).", "r²SCAN+rVV10 single point with Berry-phase polarisation, 23 runs (24 atoms, 105 k-points, spin-polarised): 23 s to 1.7 min each on 16 vCPUs (AMD EPYC), summing to 31 min.", "HSE06 single point (24 atoms, 18 k-points, spin-polarised): 82 s on 16 vCPUs (AMD EPYC).", "HSE06 DFPT permittivity and Born charges with their ground state (24 atoms, 18 k-points, further k-points of its own for the field's response, spin-polarised): 11 min on 32 vCPUs (AMD EPYC).", "PBEsol+U single point (24 atoms, 18 k-points, spin-polarised): 29 s on 4 vCPUs (AMD EPYC).", "PBEsol+U single point (24 atoms, 72 k-points, spin-polarised): 21 s on 16 vCPUs (AMD EPYC).", "PBEsol+U relaxation (24 atoms, 18 k-points, spin-polarised, 5 steps): 21 s on 16 vCPUs (AMD EPYC).", "PBEsol+U single point with band energies, 3 runs (24 atoms, 72 k-points, spin-polarised): from 27 s (bands at 18 k-points) to 51 s (bands at 58 k-points) on 16 vCPUs (AMD EPYC), summing to 1.9 min.", "PBEsol+U DFPT Γ-point phonons, permittivity and Born charges with their ground state (24 atoms, 48 k-points, further k-points of its own for the field's response, spin-polarised): 6.1 min on 16 vCPUs (AMD EPYC).", "Together these used 19 vCPU-hours."]}}